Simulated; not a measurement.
{"formula": "Sr2Ca(BO3)2", "space_group": "R-3m", "property": "orbital make-up of the electronic states", "method": {"name": "r²SCAN, with Löwdin's projections of the states", "program": "our DFT code", "known_error": "In our tests on 61 crystals, our DFT code and VASP agreed within 0.05 eV on a centre and 1 point on a share nine times in ten, but another choice of orbitals often changes a share by 10 to 60% of itself, and typically moves a centre by 0.1 eV, or by 0.3 for an early metal's d and 0.7 for a metal's p."}, "notes": ["Our DFT code projects the states on free atoms' orbitals, made orthogonal by Löwdin's method, and our own script averages over energy, so counts and shares are approximate.", "A shell's centre is the mean energy of the middle 80% of its filled states, over all its element's atoms, and its marks are the means around their 10% and 90% points. Its count includes its share of the bonds, so a formally empty shell has one too.", "What a shell has below the lowest energy that is counted, as in the 2s bands of N, O and F, is left out, so its count can be short.", "Energies are from the valence-band top, and states are counted down to −12 eV. A shell may have gaps between its marks, so its centre is a mean and needn't be a level. Weight in a distant band can pull a mark far out, and the centre too.", "The shares of the highest filled and the lowest empty state are means over any states that are degenerate with them. Those within 0.3 eV can differ, since a flatter band nearby can outweigh that state.", "The empty d shells of Sr and Ca are projected on for the shares, and not for the counts.", "The d shells of Sr and Ca are wide enough to take in part of the neighbours' states, so their weight in the filled states can be too high.", "The remaining notes are on the crystal's structure and ground state.", "The gap in r²SCAN is typically 20 to 30% too narrow, by our tests."], "caution": "Some of these results are doubtful; see the notes after them.", "values": {"filled_shells": {"B 2p": {"electrons_per_atom": 1.0, "centre_eV": -4.33, "lower_mark_eV": -4.9, "upper_mark_eV": -3.1}, "O 2p": {"electrons_per_atom": 5.1, "centre_eV": -2.61, "lower_mark_eV": -5.2, "upper_mark_eV": -0.9}}, "shares_within_0.3_eV_of_the_valence_band_top_percent": {"O 2p": 98, "Sr 4d": 1, "the rest": 1}, "shares_within_0.3_eV_of_the_conduction_band_bottom_percent": {"Ca 3d": 10, "Sr 4d": 10, "O 2p": 5, "B 2p": 1, "the rest": 74}, "shares_of_the_highest_filled_state_percent": {"O 2p": 99, "the rest": 1}, "shares_of_the_lowest_empty_state_percent": {"Ca 3d": 10, "Sr 4d": 8, "O 2p": 4, "B 2p": 1, "the rest": 78}}, "structure": {"cell": {"a": 5.293, "c": 17.506}, "sites": [["Sr", "6c", 0, 0, 0.2103], ["Ca", "3a", 0, 0, 0], ["B", "6c", 0, 0, 0.4224], ["O", "18h", 0.1504, 0.8496, 0.5773]], "relaxed_in": "r²SCAN", "starting_structure": "a calculated one from the Open Quantum Materials Database"}, "ground_state": {"method": "r²SCAN", "program": "our DFT code", "energy_above_hull_meV_per_atom": 30, "magnetic_order": "none"}, "notes_on_the_results": {"notes": ["The rest of the states lies in shells that aren't named, such as most elements' outer s, or in no orbital, as between the atoms. At the conduction-band bottom it is so large that the named shells are a poor description. Most metals' empty p shells aren't projected on, so their neighbours' counts and shares take in part of that weight.", "The remaining notes are on the crystal's structure and ground state.", "Another structure of this formula, one from OQMD in space group C2/m, lies 27 meV per atom below the crystal."]}, "run_times": {"this_property": ["Our DFT code, r²SCAN single point with density of states, 2 runs (11 atoms, 6×6×6 k-mesh, 13×13×13 k-mesh for the density of states): 11 to 13 s each on 16 vCPUs (AMD EPYC).", "Of these, the runs added for the analysis of the shells (methods run: r²SCAN) used 2.9 vCPU-minutes.", "Of these, the runs added for the analysis of the band edges (methods run: r²SCAN) used 3.5 vCPU-minutes.", "A calculation may also rest on runs that weren't added for it."]}}